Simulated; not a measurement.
{"series": "added O (1/4 for each (1×1) cell), on bare fcc (100) faces of the class: metal", "what_changes": "the material, and with it the slab's cell and thickness", "about": "These values are gathered from the members' own records, and the series may have further members that aren't given here. A pair of members is compared in the methods that have both. The methods disagree on it if two put it in opposite orders, each by more than any stated margin, and it's otherwise too close to tell if one is within that margin. Signs are counted likewise. A percentage is null where the mean size is within the margin. Agreement between methods doesn't show that they're right.", "quantities": [{"quantity": "the mean energy of 1/2 O₂(g) → O(surface), in eV", "methods_and_checks": [{"for": ["bare Ag(100), at 3.0 per nm²", "bare Al(100), at 3.1 per nm²", "bare Au(100), at 3.0 per nm²", "bare Cu(100), at 3.9 per nm²", "bare Ir(100), at 3.4 per nm²", "bare Pd(100), at 3.3 per nm²", "bare Rh(100), at 3.5 per nm²"], "about": "r²SCAN+rVV10, on the lowest structures that a search on learned potentials and DFT's relaxations found. A mean or a change counts from the starting surface. RPBE and rev-vdW-DF2 are single points on the r²SCAN+rVV10 structures and lattice, and of those only rev-vdW-DF2 has dispersion. The cell keeps the untreated lattice, so a modified layer can be strained. Energies have no zero-point, thermal or spin–orbit terms, and none is a barrier. Against measurements, r²SCAN+rVV10 overbound atoms on metals by a mean 12% of their bonds (28% for halogens), where RPBE erred by 5%, and its shifts of levels were off by 38%. Both missed our marks."}, {"for": ["bare Ni(100), at 4.2 per nm²"], "about": "r²SCAN+rVV10, on the lowest structures that a search on learned potentials and DFT's relaxations found. A mean or a change counts from the starting surface. The cell keeps the untreated lattice, so a modified layer can be strained. Energies have no zero-point, thermal or spin–orbit terms, and none is a barrier. Against measurements, r²SCAN+rVV10 overbound atoms on metals by a mean 12% of their bonds (28% for halogens), where RPBE erred by 5%, and its shifts of levels were off by 38%. Both missed our marks."}], "members": [{"member": "bare Ag(100), at 3.0 per nm²", "note": "The added atoms lie on the surface, and break none of its back bonds.", "r²SCAN+rVV10": -1.03, "RPBE": -0.35, "rev-vdW-DF2": -0.82}, {"member": "bare Al(100), at 3.1 per nm²", "note": "Back bonds broken in the cell: 8. Added atoms that lie beneath a neighbour: 0. Atoms other than H, N, O, S and halogens that lie over 1.2 Å from the starting places that they best match: 3 Al (up to 1.6 Å). New bonds among the surface's own atoms: 5 Al–Al.", "r²SCAN+rVV10": -4.66, "RPBE": -4.04, "rev-vdW-DF2": -4.59}, {"member": "bare Au(100), at 3.0 per nm²", "note": "Back bonds broken in the cell: 12. Added atoms that lie beneath a neighbour: 0. Atoms other than H, N, O, S and halogens that lie over 1.2 Å from the starting places that they best match: 4 Au (up to 1.2 Å).", "r²SCAN+rVV10": -0.47, "RPBE": -0.03, "rev-vdW-DF2": -0.43}, {"member": "bare Cu(100), at 3.9 per nm²", "note": "The added atoms lie on the surface, and break none of its back bonds.", "r²SCAN+rVV10": -2.33, "RPBE": -1.58, "rev-vdW-DF2": -2.05}, {"member": "bare Ir(100), at 3.4 per nm²", "note": "The added atoms lie on the surface, and break none of its back bonds.", "r²SCAN+rVV10": -2.19, "RPBE": -1.68, "rev-vdW-DF2": -2.11}, {"member": "bare Ni(100), at 4.2 per nm²", "note": "The added atoms lie on the surface, and break none of its back bonds. Its own record lists a doubt.", "r²SCAN+rVV10": -3.07, "RPBE": -2.31, "rev-vdW-DF2": -2.79}, {"member": "bare Pd(100), at 3.3 per nm²", "note": "The added atoms lie on the surface, and break none of its back bonds. Its own record lists a doubt.", "r²SCAN+rVV10": -1.5, "RPBE": -0.93, "rev-vdW-DF2": -1.44}, {"member": "bare Rh(100), at 3.5 per nm²", "note": "The added atoms lie on the surface, and break none of its back bonds. Its own record lists a doubt.", "r²SCAN+rVV10": -2.33, "RPBE": -1.7, "rev-vdW-DF2": -2.2}], "agreement": {"margin": 0.03, "all methods": {"on_each_member's_sign": {"agree": 7, "disagree": 0, "too_close_to_tell": 1}, "on_each_pair's_order": {"agree": 25, "disagree": 1, "too_close_to_tell": 2}}, "RPBE against r²SCAN+rVV10": {"on_each_member's_sign": {"agree": 7, "disagree": 0, "too_close_to_tell": 1}, "on_each_pair's_order": {"agree": 25, "disagree": 1, "too_close_to_tell": 2}, "mean_difference": 0.62, "mean_absolute_difference_as_percent_of_the_mean_size": 28.2, "mean_absolute_difference_in_changes_between_members_as_percent_of_their_mean_size": 9.0}, "rev-vdW-DF2 against r²SCAN+rVV10": {"on_each_member's_sign": {"agree": 8, "disagree": 0}, "on_each_pair's_order": {"agree": 26, "disagree": 1, "too_close_to_tell": 1}, "mean_difference": 0.144, "mean_absolute_difference_as_percent_of_the_mean_size": 6.5, "mean_absolute_difference_in_changes_between_members_as_percent_of_their_mean_size": 7.7}}}, {"quantity": "the change of the work function, in eV", "methods_and_checks": [{"for": ["bare Ag(100), at 3.0 per nm²", "bare Cu(100), at 3.9 per nm²", "bare Ir(100), at 3.4 per nm²", "bare Pd(100), at 3.3 per nm²", "bare Rh(100), at 3.5 per nm²"], "about": "r²SCAN+rVV10, on the lowest structures that a search on learned potentials and DFT's relaxations found. A mean or a change counts from the starting surface. RPBE and rev-vdW-DF2 are single points on the r²SCAN+rVV10 structures and lattice, and of those only rev-vdW-DF2 has dispersion. The cell keeps the untreated lattice, so a modified layer can be strained. Energies have no zero-point, thermal or spin–orbit terms, and none is a barrier. Against measurements, r²SCAN+rVV10 overbound atoms on metals by a mean 12% of their bonds (28% for halogens), where RPBE erred by 5%, and its shifts of levels were off by 38%. Both missed our marks."}, {"for": ["bare Al(100), at 3.1 per nm²", "bare Au(100), at 3.0 per nm²"], "about": "r²SCAN+rVV10, on the lowest structures that a search on learned potentials and DFT's relaxations found. A mean or a change counts from the starting surface. RPBE and rev-vdW-DF2 are single points on the r²SCAN+rVV10 structures and lattice, and of those only rev-vdW-DF2 has dispersion. The cell keeps the untreated lattice, so a modified layer can be strained. Energies have no zero-point, thermal or spin–orbit terms, and none is a barrier. Against measurements, r²SCAN+rVV10 overbound atoms on metals by a mean 12% of their bonds (28% for halogens), where RPBE erred by 5%, and its shifts of levels were off by 38%. Both missed our marks. A rebuilt layer's shift of levels depends on the structure that its search ended in, which all the methods share. In 76 such layers a second search moved it by a mean 22% (0.24 eV) in r²SCAN+rVV10, and by up to 2 eV, with a change of sign. It moved 78 plain overlayers' shifts by a mean 4%, and seven of those by 0.05 to 0.5 eV."}, {"for": ["bare Ni(100), at 4.2 per nm²"], "about": "r²SCAN+rVV10, on the lowest structures that a search on learned potentials and DFT's relaxations found. A mean or a change counts from the starting surface. The cell keeps the untreated lattice, so a modified layer can be strained. Energies have no zero-point, thermal or spin–orbit terms, and none is a barrier. Against measurements, r²SCAN+rVV10 overbound atoms on metals by a mean 12% of their bonds (28% for halogens), where RPBE erred by 5%, and its shifts of levels were off by 38%. Both missed our marks."}], "members": [{"member": "bare Ag(100), at 3.0 per nm²", "r²SCAN+rVV10": 0.67, "RPBE": 0.63, "rev-vdW-DF2": 0.64}, {"member": "bare Al(100), at 3.1 per nm²", "r²SCAN+rVV10": -0.17, "RPBE": -0.16, "rev-vdW-DF2": -0.12}, {"member": "bare Au(100), at 3.0 per nm²", "r²SCAN+rVV10": 0.28, "RPBE": 0.25, "rev-vdW-DF2": 0.24}, {"member": "bare Cu(100), at 3.9 per nm²", "r²SCAN+rVV10": 0.51, "RPBE": 0.46, "rev-vdW-DF2": 0.49}, {"member": "bare Ir(100), at 3.4 per nm²", "r²SCAN+rVV10": 0.29, "RPBE": 0.27, "rev-vdW-DF2": 0.27}, {"member": "bare Ni(100), at 4.2 per nm²", "note": "Its own record lists a doubt.", "r²SCAN+rVV10": 0.26, "RPBE": 0.27, "rev-vdW-DF2": 0.31}, {"member": "bare Pd(100), at 3.3 per nm²", "note": "Its own record lists a doubt.", "r²SCAN+rVV10": 0.45, "RPBE": 0.37, "rev-vdW-DF2": 0.35}, {"member": "bare Rh(100), at 3.5 per nm²", "note": "Its own record lists a doubt.", "r²SCAN+rVV10": 0.32, "RPBE": 0.28, "rev-vdW-DF2": 0.28}], "agreement": {"margin": 0.03, "RPBE against r²SCAN+rVV10": {"on_each_member's_sign": {"agree": 8, "disagree": 0}, "on_each_pair's_order": {"agree": 22, "disagree": 0, "too_close_to_tell": 6}, "mean_difference": -0.03, "mean_absolute_difference_as_percent_of_the_mean_size": 9.5, "mean_absolute_difference_in_changes_between_members_as_percent_of_their_mean_size": 13.0}, "rev-vdW-DF2 against r²SCAN+rVV10": {"on_each_member's_sign": {"agree": 8, "disagree": 0}, "on_each_pair's_order": {"agree": 23, "disagree": 0, "too_close_to_tell": 5}, "mean_difference": -0.0188, "mean_absolute_difference_as_percent_of_the_mean_size": 11.9, "mean_absolute_difference_in_changes_between_members_as_percent_of_their_mean_size": 20.5}}}]}